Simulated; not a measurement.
{"formula": "SrLaNi2Sb2", "space_group": "P-3m1", "property": "optical response and colour of a metal", "method": {"name": "r²SCAN", "program": "dft", "known_error": "In our tests on 21 metals, its reflectance near 633 nm missed the measured one by 4 percentage points in the median, but by 19 to 28 in copper, TiN and AuAl₂, and in an earlier test by 38 in VN."}, "notes": ["The spectrum is that of independent particles, without local fields or spin–orbit coupling. The free electrons' damping isn't calculated, but taken as 0.1 eV. The transitions between bands are smeared by 0.1 eV, and their lifetimes, which would smooth peaks and dips, are left out.", "A reflectance is a flat surface's at normal incidence, and the colour is that of its mirror reflection in daylight. They and ε are means over polarisations. The film is free-standing and has that mean ε, and the sunlight is AM1.5G. The sphere is far smaller than the wavelength, and a value for a range is a mean over photon energy. The dip is the lowest clear local minimum from 390 to 750 nm, and its place is only rough.", "r²SCAN misplaces the f levels of La, so the transitions from or to them are unreliable.", "The lowest plasmon is taken as the first energy at which ε₁ rises through zero with an ε₂ under 2, or under 5 if that zero is sharp. The strongest peak of energy loss can lie far higher. Over 8 eV ε₁ often grazes zero, so the plasmon can be many eV wide, and another zero could have counted. Its energy hasn't been tested against measurement."], "structure": {"cell": {"a": 4.359, "c": 8.977}, "sites": [["Sr", "1a", 0, 0, 0], ["La", "1b", 0, 0, 0.5], ["Ni", "2d", "1/3", "2/3", 0.2713], ["Sb", "2d", "1/3", "2/3", 0.7462]], "relaxed_in": "r²SCAN", "starting_structure": "a calculated one from the Alexandria database"}, "values": {"unscreened_plasma_energy_of_free_electrons_eV": 3.04, "least_unscreened_plasma_energy_over_polarisations_eV": 0.4, "polarisation_of_plasmon_and_onset": "across c", "lowest_plasmon_eV": 12.67, "interband_onset_eV": null, "reflectance_percent": {"450 nm": 31, "550 nm": 31, "633 nm": 48, "650 nm": 48}, "permittivity_at_633_nm": {"ε1": -0.35, "ε2": 11}, "dip_in_reflectance": {"wavelength_nm": 410, "reflectance_percent": 29}, "interband_ε2": {"0.5 eV": 39, "0.75 eV": 24, "1 eV": 17, "1.25 eV": 10, "1.5 eV": 12, "2 eV": 10, "3 eV": 6.6, "5 eV": 9.1}, "plasmonic_quality_−ε1/ε2_at_633_nm": 0.03, "colour_CIELAB": {"L*": 66, "a*": 13, "b*": 7, "C*": 15}, "sunlight_absorbed_by_an_opaque_piece_percent": 55, "daylight_through_a_10_nm_film_percent": 49, "width_of_hyperbolic_range_eV": 0.03, "absorption_of_a_small_sphere_in_water_um2_per_um3": {"400 to 700 nm": 21, "700 to 1350 nm": 8.7}, "mean_interband_ε2_from_800_to_2500_nm": 20}, "ground_state": {"method": "r²SCAN", "program": "dft", "energy_above_hull_meV_per_atom": 46, "magnetic_order": "none"}, "notes_on_the_results": {"notes": ["The free electrons' plasma energy is 3.04 eV (3.7 across c and 0.4 along c). The plasmon is given for light polarised across c, where the crystal conducts best. That polarisation's ε₁ first rises through zero at 1.62 eV, but with an ε₂ of 10 that is too damped to count as a plasmon. The lowest zero that is sharp, or has little loss, is the plasmon at 12.67 eV.", "Up to 8 eV, the mean ε₂ of the transitions between bands has local peaks of 43 at 0.6 eV, 8.5 at 3.6 eV and 9.7 at 5.1 eV. For light polarised across c, the ε₂ of the transitions between bands is already over 1 at 0.3 eV, the lowest energy that is looked at, so no onset is given. A clear window, in which it stays under 1 just above the plasmon, is looked for only where the plasmon lies under 5 eV.", "At 633 nm, by axis, ε is −3.5 + 9.7i across c and 6.0 + 14i along c. Depending on the polarisation, it reflects 51% across c and 43% along c, a contrast of 7 points by the unrounded values.", "Between 0.5 and 5 eV, a small sphere of it in water absorbs with its most prominent peak at 2.12 eV, where its cross-section for each volume is 27 μm² per μm³ and ε is −1.1 + 5.7i for the polarisation that absorbs most. By 5 eV that cross-section has risen further, to 37. The sphere's plasmon needs ε₁ near −3.5 and a small ε₂.", "From 0.3 eV, the lowest energy that is looked at, to 1.62 eV, ε₁ is negative for one polarisation and positive for another, and that is the widest of several such stretches. But to count as hyperbolic it has to be larger in size than ε₂ in both, and no such range is 0.05 eV wide. Within that stretch it comes nearest at 0.30 eV, where ε is −88 + 71i across c and 20 + 7.2i along c."]}, "run_times": {"this_property": ["r²SCAN single point with independent-particle optics (6 atoms, 500 k-points, 69 empty bands, k·p interpolation between the k-points): 21 min on 4 vCPUs (AMD EPYC)."]}}